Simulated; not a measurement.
{"formula": "SrC2O4·H2O", "space_group": "P-1", "property": "dielectric response", "method": {"name": "r²SCAN perturbation theory, at 0 K", "program": "dft", "known_error": "In our tests against measurements, in r²SCAN, electronic permittivities of main-group and closed-shell compounds were typically 4% too high (65 crystals), but no tested crystal was molecular or hydrogen-bonded."}, "notes": ["Harmonic stretches of bonds to H lie several per cent above the real ones.", "The indices and the reflectance, at normal incidence, hold well below the gap and above the vibrations, and the polarisability is by Clausius and Mossotti's relation. A single permittivity is a mean over directions, and the single index and the reflectance follow from the mean electronic permittivity. The principal indices are listed lowest first, and the birefringence is their spread.", "Tensors have x along a and y in the plane of a and b, and a Born tensor is that of the atom at its site's listed position, with a row for each direction of the field. An element's sites are numbered in the structure's order.", "The listed frequencies are harmonic, at Γ and transverse, with each degenerate set given once, and a negative one is imaginary. Stability away from Γ wasn't calculated.", "The remaining notes are on the crystal's structure and ground state.", "The gap in r²SCAN is typically 20 to 30% too narrow, by our tests."], "structure": {"cell": {"a": 6.501, "b": 6.518, "c": 6.522, "alpha": 77.93, "beta": 70.53, "gamma": 71.35}, "sites": [["Sr", "2i", 0.192, 0.1885, 0.4804], ["H", "2i", 0.283, 0.3131, 0.9918], ["H", "2i", 0.3262, 0.513, 0.0543], ["C", "2i", 0.0647, 0.0637, 0.0331], ["C", "2i", 0.3954, 0.6032, 0.5032], ["O", "2i", 0.0716, 0.0261, 0.2275], ["O", "2i", 0.1515, 0.1946, 0.8856], ["O", "2i", 0.2151, 0.572, 0.502], ["O", "2i", 0.3538, 0.357, 0.0824], ["O", "2i", 0.425, 0.7826, 0.5094]], "relaxed_in": "r²SCAN", "starting_structure": "a calculated one from the Materials Cloud three-dimensional crystals database, as copied in the data set Massive Atomic Diversity"}, "values": {"static_permittivity": null, "electronic_permittivity": 2.37, "ionic_permittivity": null, "refractive_index": 1.54, "principal_refractive_indices": [1.462, 1.535, 1.62], "birefringence": 0.159, "reflectance_below_the_gap": 0.045, "electronic_polarisability_Å3_per_formula_unit": 9.19, "static_permittivity_tensor": null, "electronic_permittivity_tensor": [[2.46, 0.22, 0.04], [0.22, 2.34, -0.07], [0.04, -0.07, 2.33]], "born_charges_e": [{"site": "Sr", "mean": 2.56, "tensor": [[2.61, 0.24, 0.05], [0.23, 2.44, -0.16], [0.09, -0.01, 2.65]]}, {"site": "H1", "mean": 0.65, "tensor": [[0.96, 0.44, 0.3], [0.51, 0.58, 0.27], [0.15, 0.14, 0.4]]}, {"site": "H2", "mean": 0.38, "tensor": [[0.46, 0.07, -0.05], [0.07, 0.31, 0.05], [-0.08, 0, 0.37]]}, {"site": "C1", "mean": 1.49, "tensor": [[0.94, 0.48, 0.01], [0.47, 0.92, -0.65], [0.09, -0.69, 2.61]]}, {"site": "C2", "mean": 1.57, "tensor": [[2.42, 0.8, 0.04], [0.8, 1.88, 0.05], [0, 0.02, 0.4]]}, {"site": "O1", "mean": -1.39, "tensor": [[-1.02, -0.26, -0.23], [-0.16, -0.81, 0.27], [-0.59, 0.04, -2.33]]}, {"site": "O2", "mean": -1.37, "tensor": [[-1.19, -0.56, 0.03], [-0.63, -1.12, 0.36], [0.27, 0.55, -1.82]]}, {"site": "O3", "mean": -1.43, "tensor": [[-2.47, -0.08, -0.01], [-0.45, -1.21, -0.03], [-0.01, -0.01, -0.62]]}, {"site": "O4", "mean": -1.02, "tensor": [[-1.2, -0.35, -0.11], [-0.42, -0.81, -0.15], [0.07, -0.01, -1.04]]}, {"site": "O5", "mean": -1.43, "tensor": [[-1.51, -0.78, -0.03], [-0.42, -2.17, -0.01], [0.01, -0.03, -0.61]]}], "infrared_active_frequencies_cm-1": [-190, 60, 97, 128, 140, 151, 176, 203, 210, 216, 239, 267, 385, 409, 488, 499, 587, 754, 773, 875, 1334, 1345, 1618, 1628, 1646, 3226, 3803], "permittivity_that_each_adds": null, "other_optical_frequencies_cm-1": [52, 80, 106, 126, 147, 153, 163, 177, 215, 224, 241, 258, 483, 499, 516, 589, 596, 634, 835, 858, 864, 887, 929, 1446, 1462, 1628, 1636, 1639, 3242, 3793], "highest_polar_longitudinal_frequency_cm-1": 3807}, "ground_state": {"method": "r²SCAN", "program": "dft", "energy_above_hull_meV_per_atom": 56, "magnetic_order": "none"}, "notes_on_the_results": {"notes": ["The static permittivity is too unsure to count as a result. A vibration at Γ is imaginary, at 190i cm⁻¹, so in r²SCAN the crystal would distort, unless zero-point motion or heat holds it. The ions' response holds only at a minimum. Moving the atoms along the vibration at 190i cm⁻¹ would lower the space group to P1. From the electrons and the real vibrations alone, the static permittivity would be principal values of 4.44, 4.92 and 6.07, with a mean of 5.14. That leaves out a polar vibration that came out imaginary or at zero, so a real crystal's value may be far higher for a field along that vibration's dipole.", "The lowest optical vibration's kinetic energy is 71% H and 25% O, and the highest one's 94% H.", "By site, the lowest vibration's kinetic energy is 69% H2 and 14% O4.", "The structure's symmetry forbids piezoelectricity."]}, "run_times": {"this_property": ["r²SCAN DFPT Γ-point phonons, permittivity and Born charges with their ground state (20 atoms, 36 k-points, further k-points of its own for the field's response): 42 s on 16 vCPUs (Intel Xeon)."]}}